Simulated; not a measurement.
{"formula": "Ca4Bi6O13", "space_group": "Amm2", "property": "spin–orbit splittings at the band edges", "method": {"name": "r²SCAN with spin–orbit coupling", "program": "dft", "known_error": "In our tests on 11 semiconductors with no atom heavier than tellurium, r²SCAN's split-off energies were typically 5% under the measured ones (in Carrier and Wei, arXiv:cond-mat/0403409), while its gaps are usually too narrow, and its spin splittings have had only one test against measurement (Sakano et al., arXiv:1205.3005)."}, "notes": ["The bands, and so the gap, were made self-consistent with spin–orbit coupling, with no atom moved.", "Coordinates of k are in the reciprocal axes of the conventional cell.", "The remaining notes are on the crystal's structure and ground state.", "With spin–orbit coupling a gap in r²SCAN is usually too narrow, so it needn't be nearer the real one than the gap without."], "values": {"r²SCAN_gap_without_the_coupling_eV": 2.27, "r²SCAN_gap_with_the_coupling_eV": 2.15, "valence_top_at": "near k = (0.02, 0, 0)", "conduction_bottom_at": "near k = (0.02, 0, 0)", "valence_spin_splitting_meV": 0, "valence_spin_splitting_coefficient_α_eV_Å": 0.09, "conduction_spin_splitting_meV": 31, "conduction_spin_splitting_coefficient_α_eV_Å": 0.86}, "measured": ["Measured: band gap 2.82 eV (powder, diffuse reflectance)."], "structure": {"cell": {"a": 7.229, "b": 17.476, "c": 5.935}, "sites": [["Ca", "8f", 0.2469, 0.2147, 0], ["Bi", "4c", 0.2722, 0, 0.0705], ["Bi", "4d", 0, 0.1118, 0.5495], ["Bi", "4e", 0.5, 0.1137, 0.5578], ["O", "2a", 0, 0, 0.1677], ["O", "4d", 0, 0.217, 0.7157], ["O", "4e", 0.5, 0.2203, 0.7059], ["O", "8f", 0.2432, 0.1536, 0.3559], ["O", "8f", 0.267, 0.0895, 0.84]], "relaxed_in": "r²SCAN", "starting_structure": "a calculated one from the Alexandria database"}, "ground_state": {"method": "r²SCAN", "program": "dft", "energy_above_hull_meV_per_atom": 4, "magnetic_order": "none"}, "notes_on_the_results": {"notes": ["Without the coupling, neither edge is a threefold level that lies clear of the other bands, so no split-off energy is given.", "Spins at the valence edge: the band's two branches lie within 1 meV of each other. Near Γ they part by 2αk, with a linear coefficient α of 0.09 eV Å along [0 1 0] and next to nothing across it. The spins keep mostly to one axis, along [1 0 0]. Their component along it makes up 93% of their squared length, with each direction of k weighted by its splitting squared. Rashba's pattern makes up 76% of the spins' squared length, with the same weights.", "Spins at the conduction edge: the band's two branches lie 31 meV apart. The edge lies 0.018 Å⁻¹ from Γ, where time reversal makes them meet, and 7.3 meV lower than the band there. Near Γ they part by 2αk, with a linear coefficient α of 0.86 eV Å along [1 0 0], 0.11 along [0 1 0], and next to nothing at right angles to both. The spins keep mostly to one axis, along [0 1 0]. Their component along it makes up 99% of their squared length, with each direction of k weighted by its splitting squared. Rashba's pattern makes up 38% of the spins' squared length, with the same weights.", "The remaining notes are on the crystal's structure and ground state.", "Without spin–orbit coupling, a wide gap in r²SCAN of an oxide of Bi is typically within about 10% of the measured edge of absorption."]}, "run_times": {"this_property": ["r²SCAN+SOC single point with band energies (23 atoms, 24 k-points, with a search for the band edges over many further k-points): 3.0 min on 16 vCPUs (AMD EPYC)."]}}